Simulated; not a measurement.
{"material": "amorphous Ga₀.₉La₀.₁O₁.₅ on GaN", "family": "amorphous insulators on GaN and silicon carbide", "design": {"channel": "GaN", "host": "Ga", "guest": "La", "share": 0.1, "nitrogen": 0}, "what": "one cell of amorphous Ga₀.₉La₀.₁O₁.₅", "formula": "Ga43La5O72", "method": "Quenched from the melt with the learned potential PET-MAD, which also gave the vibrations, and relaxed with its cell in r²SCAN (our DFT code). The gap with vibrations is from one snapshot, so its difference from the gap at rest is noisy. A gap is at Γ. It passes over one filled level for every 20 anions, and up to as many empty ones that are spread over fewer than ten atoms. The optical permittivity is from r²SCAN in VASP.", "check_against_measurements": {"summary": "Barriers for holes were compared with 18 photoemission values from three groups, mostly of simple oxides on GaN. A change of insulator within one group's values was 0.63 eV off, against 1.03 eV for predicting no change, but among the metal oxides alone it was hardly better than predicting no change. Barriers for electrons failed the same check (1.6 eV off, no better than no change), and oxynitrides, the interface's own dipole and the other properties are unchecked.", "properties": {"barrier for holes": {"bar": "missed, with an error in a change of 0.63 eV, where 0.5 was allowed and predicting no change gives 1.03", "least_change_taken_as_resolved": "0.65 eV"}}, "failed": {"barrier for electrons": "an error in a change of 1.63 eV, against a bar of 0.50 and 1.60 for predicting no change"}}, "known_limit": "Against 12 measured cases on GaN and SiC, ten of this method's conduction edges were within about 0.8 eV, as often high as low. MgO's was about 3 eV too low, and that of an oxide of Al and Ti 1.5 eV too high. So a change in the barrier for electrons between insulators was no better than predicting none.", "caveats": ["By our own rule, a cell is partly crystallised if its cations' strongest Bragg peak is over half a perfect crystal's. Glassy ones have 0.15 to 0.4 of it, and some lie between.", "The hybrid's gaps of these glasses can miss those of real films by about 2 eV either way. Silica's is 9.9 eV against a measured 8.9 (Afanas'ev and Stesmans, 2000), and MgO's barriers on GaN are 2.3 eV for holes and 0.1 for electrons, against a measured 1.2 and 2.8 (Supardan and colleagues, 2019)."], "quench_ps": 15.0, "partly_crystallised": false, "density_g_cm3": 5.033, "optical_permittivity_zz": 3.409, "gap_ev": {"r2scan": 2.713, "hse06": 3.854, "dielectric_dependent_pbe0": 5.026, "dielectric_dependent_pbe0_with_vibrations": 4.788}, "cations": {"Ga": {"anions_around": 4.279, "median_bond_angstrom": 1.869}, "La": {"anions_around": 7.2, "median_bond_angstrom": 2.522}}, "largest_force_left_ev_angstrom": 0.036, "structure_from_learned_potential": {"lattice_angstrom": [[11.684, 0.0, 0.0], [0.0, 11.684, 0.0], [0.0, 0.0, 11.684]], "sites_fractional": [["Ga", 0.1766, 0.3216, 0.4757], ["O", 0.746, 0.8598, 0.043], ["Ga", 0.8598, 0.7708, 0.1032], ["O", 0.6576, 0.3182, 0.513], ["O", 0.5473, 0.7613, 0.2206], ["O", 0.0265, 0.413, 0.9409], ["O", 0.8543, 0.9658, 0.414], ["Ga", 0.3607, 0.4756, 0.3592], ["O", 0.0454, 0.2824, 0.3914], ["Ga", 0.7183, 0.4413, 0.4254], ["O", 0.3507, 0.8786, 0.0972], ["La", 0.0475, 0.2823, 0.7743], ["O", 0.9417, 0.1152, 0.2679], ["O", 0.6144, 0.8918, 0.7769], ["Ga", 0.4687, 0.7966, 0.3575], ["O", 0.1676, 0.1753, 0.9068], ["O", 0.9398, 0.3129, 0.1711], ["O", 0.8979, 0.88, 0.2097], ["O", 0.5989, 0.7185, 0.9068], ["O", 0.3573, 0.8372, 0.8302], ["O", 0.8859, 0.4654, 0.4386], ["O", 0.7383, 0.3677, 0.2779], ["O", 0.7248, 0.7709, 0.6149], ["O", 0.1798, 0.0326, 0.1265], ["O", 0.764, 0.1515, 0.0975], ["Ga", 0.4977, 0.7892, 0.7968], ["Ga", 0.0881, 0.6353, 0.1318], ["O", 0.3845, 0.1521, 0.9903], ["Ga", 0.1499, 0.5119, 0.9269], ["Ga", 0.8654, 0.754, 0.6878], ["Ga", 0.0356, 0.9676, 0.6724], ["La", 0.4637, 0.314, 0.5736], ["Ga", 0.4072, 0.0465, 0.3751], ["O", 0.5155, 0.1212, 0.7274], ["O", 0.609, 0.2372, 0.917], ["O", 0.8758, 0.3547, 0.6675], ["Ga", 0.8017, 0.4926, 0.6713], ["Ga", 0.6539, 0.4146, 0.1533], ["O", 0.0808, 0.3842, 0.5872], ["O", 0.7166, 0.8078, 0.3986], ["O", 0.278, 0.3884, 0.9968], ["Ga", 0.4028, 0.0284, 0.1018], ["Ga", 0.9503, 0.0909, 0.4245], ["O", 0.9759, 0.0816, 0.0244], ["Ga", 0.1923, 0.8791, 0.1086], ["O", 0.0848, 0.8207, 0.7361], ["O", 0.4759, 0.3715, 0.3592], ["O", 0.5217, 0.944, 0.3572], ["Ga", 0.6562, 0.6471, 0.2317], ["O", 0.0083, 0.0693, 0.79], ["Ga", 0.9883, 0.5749, 0.3785], ["O", 0.1388, 0.6045, 0.4314], ["O", 0.2113, 0.6019, 0.0425], ["O", 0.858, 0.2648, 0.9006], ["Ga", 0.0274, 0.7646, 0.887], ["Ga", 0.5179, 0.2344, 0.2935], ["Ga", 0.8735, 0.8125, 0.346], ["Ga", 0.6863, 0.1675, 0.4734], ["Ga", 0.2282, 0.6977, 0.3406], ["Ga", 0.5785, 0.5773, 0.8346], ["O", 0.8489, 0.2065, 0.4658], ["O", 0.1511, 0.2505, 0.1533], ["Ga", 0.9363, 0.3353, 0.5146], ["Ga", 0.9104, 0.3662, 0.03], ["Ga", 0.2473, 0.8388, 0.7209], ["O", 0.865, 0.7877, 0.8443], ["O", 0.9798, 0.6984, 0.0341], ["O", 0.4133, 0.1233, 0.2322], ["O", 0.4245, 0.3216, 0.779], ["O", 0.6936, 0.5333, 0.5685], ["O", 0.2102, 0.9841, 0.6679], ["O", 0.5025, 0.1605, 0.445], ["O", 0.5603, 0.0225, 0.0753], ["O", 0.0392, 0.5202, 0.2318], ["O", 0.6946, 0.0446, 0.5819], ["O", 0.6525, 0.5741, 0.3687], ["O", 0.9375, 0.7089, 0.4351], ["O", 0.3697, 0.5022, 0.5227], ["La", 0.1192, 0.5884, 0.6448], ["Ga", 0.3518, 0.4265, 0.8637], ["O", 0.6937, 0.4718, 0.7994], ["Ga", 0.6682, 0.6772, 0.496], ["Ga", 0.723, 0.8538, 0.8908], ["Ga", 0.8174, 0.2253, 0.2435], ["O", 0.5787, 0.5472, 0.1355], ["O", 0.3419, 0.6017, 0.2698], ["La", 0.4138, 0.6605, 0.0823], ["Ga", 0.4639, 0.1913, 0.8549], ["O", 0.5033, 0.65, 0.7119], ["O", 0.1153, 0.8831, 0.9617], ["O", 0.7579, 0.4162, 0.0302], ["O", 0.6813, 0.1485, 0.3111], ["O", 0.2283, 0.389, 0.3436], ["O", 0.9016, 0.8956, 0.6269], ["O", 0.4541, 0.5316, 0.9173], ["O", 0.2592, 0.0434, 0.4047], ["O", 0.0512, 0.0779, 0.5444], ["Ga", 0.8391, 0.1129, 0.9573], ["Ga", 0.61, 0.1684, 0.0609], ["O", 0.147, 0.761, 0.2101], ["O", 0.2143, 0.4542, 0.7876], ["Ga", 0.6465, 0.0404, 0.7354], ["O", 0.8069, 0.6667, 0.2072], ["Ga", 0.0914, 0.0374, 0.9227], ["O", 0.5572, 0.2887, 0.1456], ["Ga", 0.4103, 0.6439, 0.5812], ["Ga", 0.7658, 0.9078, 0.5344], ["Ga", 0.2149, 0.079, 0.5439], ["Ga", 0.7183, 0.3467, 0.8911], ["O", 0.9119, 0.6056, 0.6784], ["O", 0.0923, 0.6311, 0.8403], ["O", 0.7523, 0.0288, 0.8594], ["O", 0.3181, 0.8108, 0.3857], ["O", 0.2784, 0.7143, 0.6278], ["Ga", 0.0863, 0.3602, 0.252], ["La", 0.6847, 0.9496, 0.2274], ["O", 0.2658, 0.2298, 0.5657], ["Ga", 0.2477, 0.2396, 0.0259], ["Ga", 0.0546, 0.1201, 0.1606], ["O", 0.5128, 0.7182, 0.4887]]}, "structure_after_r2scan": {"lattice_angstrom": [[11.583, -0.222, 0.024], [-0.222, 11.686, 0.213], [0.024, 0.213, 11.817]], "sites_fractional": [["Ga", 0.1719, 0.3174, 0.4786], ["O", 0.7538, 0.8661, 0.0387], ["Ga", 0.86, 0.7681, 0.1008], ["O", 0.6612, 0.3134, 0.506], ["O", 0.5511, 0.7601, 0.2161], ["O", 0.0264, 0.4178, 0.9428], ["O", 0.8884, 0.9603, 0.4294], ["Ga", 0.3522, 0.4857, 0.3656], ["O", 0.0462, 0.2663, 0.3928], ["Ga", 0.7235, 0.4408, 0.4204], ["O", 0.3447, 0.8759, 0.0956], ["La", 0.0436, 0.2851, 0.783], ["O", 0.9424, 0.1126, 0.2683], ["O", 0.6195, 0.8907, 0.7706], ["Ga", 0.4732, 0.7935, 0.3504], ["O", 0.1648, 0.1814, 0.9112], ["O", 0.9398, 0.3145, 0.1711], ["O", 0.8993, 0.873, 0.2082], ["O", 0.5989, 0.7191, 0.9065], ["O", 0.3584, 0.8276, 0.8317], ["O", 0.8902, 0.4558, 0.4391], ["O", 0.7385, 0.364, 0.2773], ["O", 0.7285, 0.7663, 0.6082], ["O", 0.1754, 0.0291, 0.1203], ["O", 0.7589, 0.1535, 0.0975], ["Ga", 0.4992, 0.7874, 0.7936], ["Ga", 0.0855, 0.6309, 0.1302], ["O", 0.3823, 0.1538, 0.99], ["Ga", 0.1552, 0.5149, 0.9271], ["Ga", 0.8635, 0.7572, 0.6917], ["Ga", 0.0352, 0.9747, 0.6774], ["La", 0.4691, 0.3168, 0.5699], ["Ga", 0.4084, 0.0353, 0.3746], ["O", 0.5241, 0.1288, 0.7287], ["O", 0.604, 0.2425, 0.9233], ["O", 0.8695, 0.3603, 0.6771], ["Ga", 0.7992, 0.4976, 0.6709], ["Ga", 0.6547, 0.4157, 0.1554], ["O", 0.0775, 0.376, 0.5884], ["O", 0.7245, 0.8158, 0.3947], ["O", 0.2771, 0.3905, 0.9927], ["Ga", 0.394, 0.0276, 0.1032], ["Ga", 0.9648, 0.1049, 0.4269], ["O", 0.9706, 0.0806, 0.0251], ["Ga", 0.1858, 0.8754, 0.1023], ["O", 0.0819, 0.8237, 0.7314], ["O", 0.4614, 0.378, 0.3596], ["O", 0.5258, 0.9435, 0.3488], ["Ga", 0.6532, 0.643, 0.2254], ["O", 0.0102, 0.0738, 0.7924], ["Ga", 0.9906, 0.5709, 0.3757], ["O", 0.1384, 0.6094, 0.4332], ["O", 0.2121, 0.6008, 0.0458], ["O", 0.8557, 0.2688, 0.9055], ["Ga", 0.0271, 0.7623, 0.8844], ["Ga", 0.4807, 0.2442, 0.2903], ["Ga", 0.8874, 0.8233, 0.3529], ["Ga", 0.686, 0.1638, 0.4664], ["Ga", 0.2273, 0.7032, 0.3354], ["Ga", 0.5799, 0.5798, 0.8341], ["O", 0.8536, 0.1966, 0.4886], ["O", 0.1519, 0.2479, 0.156], ["Ga", 0.9279, 0.3308, 0.5299], ["Ga", 0.9081, 0.3706, 0.0318], ["Ga", 0.2478, 0.8402, 0.7234], ["O", 0.8624, 0.7803, 0.8471], ["O", 0.9823, 0.6995, 0.033], ["O", 0.3943, 0.1195, 0.2322], ["O", 0.4226, 0.3222, 0.7747], ["O", 0.6946, 0.5298, 0.5631], ["O", 0.2225, 0.9911, 0.6825], ["O", 0.5028, 0.1618, 0.4315], ["O", 0.5528, 0.0245, 0.0822], ["O", 0.0405, 0.5155, 0.2348], ["O", 0.6862, 0.0382, 0.5751], ["O", 0.6594, 0.5745, 0.3654], ["O", 0.9264, 0.6962, 0.4261], ["O", 0.3673, 0.5057, 0.5255], ["La", 0.1193, 0.5901, 0.645], ["Ga", 0.3511, 0.4246, 0.8572], ["O", 0.6932, 0.4772, 0.8001], ["Ga", 0.6749, 0.677, 0.4884], ["Ga", 0.7255, 0.8551, 0.8892], ["Ga", 0.8182, 0.2215, 0.2402], ["O", 0.5675, 0.5395, 0.1395], ["O", 0.34, 0.6095, 0.2696], ["La", 0.4146, 0.6594, 0.0767], ["Ga", 0.465, 0.1927, 0.8531], ["O", 0.506, 0.6522, 0.7099], ["O", 0.1133, 0.8848, 0.9567], ["O", 0.7555, 0.4169, 0.0302], ["O", 0.7067, 0.1285, 0.3169], ["O", 0.2197, 0.3945, 0.3471], ["O", 0.8915, 0.9084, 0.6461], ["O", 0.4521, 0.5314, 0.9138], ["O", 0.2639, 0.0317, 0.4209], ["O", 0.062, 0.083, 0.5525], ["Ga", 0.8323, 0.1138, 0.9609], ["Ga", 0.6025, 0.172, 0.0672], ["O", 0.1401, 0.758, 0.2085], ["O", 0.2116, 0.4566, 0.7863], ["Ga", 0.6499, 0.0419, 0.7303], ["O", 0.7996, 0.6452, 0.179], ["Ga", 0.0883, 0.0398, 0.9255], ["O", 0.5529, 0.287, 0.1534], ["Ga", 0.4114, 0.6477, 0.5815], ["Ga", 0.7715, 0.9116, 0.534], ["Ga", 0.2251, 0.0809, 0.5538], ["Ga", 0.7184, 0.3508, 0.8924], ["O", 0.9131, 0.6113, 0.6792], ["O", 0.1027, 0.637, 0.8399], ["O", 0.7511, 0.0327, 0.8577], ["O", 0.3228, 0.815, 0.3775], ["O", 0.2809, 0.7199, 0.6278], ["Ga", 0.0852, 0.3533, 0.2535], ["La", 0.6898, 0.9491, 0.2216], ["O", 0.2751, 0.2345, 0.5596], ["Ga", 0.2475, 0.2407, 0.0283], ["Ga", 0.0524, 0.1144, 0.1591], ["O", 0.5168, 0.7138, 0.4809]]}, "run_times": ["r²SCAN and HSE06 on the channel's crystal in our DFT code (4 atoms): 11 s on 16 vCPUs (Intel Xeon).", "melt, quench and vibrations of the glass with PET-MAD, 6 runs (120 atoms): 1,755 to 3,401 s each on 4 vCPUs (AMD EPYC, Intel Xeon).", "r²SCAN relaxation of the glass in our DFT code, 6 runs (120 atoms): 153 to 1,069 s each on 16 vCPUs (AMD EPYC, Intel Xeon).", "levels of the glass in our DFT code, once with HSE06 and twice with dielectric-dependent PBE0, 6 runs (120 atoms): 466 to 1,657 s each on 16 vCPUs (AMD EPYC, Intel Xeon).", "melt and quench of the insulator on the channel with PET-MAD, 10 runs (302 atoms): 784 to 2,167 s each on 16 vCPUs (AMD EPYC, Intel Xeon).", "r²SCAN relaxation of the stack in our DFT code, 10 runs (392 atoms): 313 to 996 s each on 16 vCPUs (AMD EPYC, Intel Xeon)."]}